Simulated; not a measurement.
{"formula": "Sc6Co2Zn", "space_group": "Immm", "property": "altermagnetism and spin splitting", "method": {"name": "r²SCAN", "program": "dft", "known_error": "Its classing of a given order agreed with a second analysis for all 137 antiferromagnets in our tests, so it is as sure as the calculated order and structure."}, "notes": ["The remaining notes are on the crystal's structure and ground state.", "r²SCAN puts the magnetic metals Cr, Fe and Co too low in energy beside many of their compounds, so one that has been made can seem unstable, most of all where that element is among its competing phases."], "caution": "The crystal's structure or ground state is in some doubt; see the notes after the results.", "values": {"is_altermagnet": false, "largest_spin_moment_within_a_sphere_μB": 0.5}, "structure": {"cell": {"a": 8.613, "b": 8.81, "c": 9.173}, "sites": [["Sc", "8l", 0, 0.3007, 0.2397], ["Sc", "8m", 0.1934, 0, 0.1742], ["Sc", "8n", 0.2799, 0.3171, 0], ["Co", "4g", 0, 0.1583, 0], ["Co", "4i", 0, 0, 0.3799], ["Zn", "2b", 0, 0.5, 0.5], ["Zn", "2d", 0.5, 0, 0.5]], "relaxed_in": "r²SCAN", "starting_structure": "a calculated one from the Alexandria database"}, "ground_state": {"method": "r²SCAN", "program": "dft", "energy_above_hull_meV_per_atom": 39, "magnetic_order": "antiferromagnetic", "kind_of_order_is_decided_in_this_method": false}, "notes_on_the_results": {"notes": ["In the calculated order, spins are parallel out to 3.75 Å, and opposed in all of the Co1–Co2 pairs at 5.37 Å and in none at 5.86 Å. An element's sites are numbered as they come in the structure. The real crystal's pattern can be another.", "It isn't an altermagnet, since a translation takes one spin's atoms to the other's, which makes the two spins' bands the same at every k-point. None of the orders that were searched is one.", "The remaining notes are on the crystal's structure and ground state.", "The magnetic order is undecided, since the lowest states are too close to rank with confidence. DFT often gives a metal weak moments that the real one lacks, so this one's may not be real."]}}